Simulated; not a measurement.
{"formula": "CaAu6Ga3", "space_group": "P1", "property": "orbital make-up of the electronic states", "method": {"name": "r²SCAN, with Löwdin's projections of the states", "program": "our DFT code", "known_error": "In our tests on 61 crystals, our DFT code and VASP agreed within 0.05 eV on a centre and 1 point on a share nine times in ten, but another choice of orbitals often changes a share by 10 to 60% of itself, and typically moves a centre by 0.1 eV, or by 0.3 for an early metal's d and 0.7 for a metal's p."}, "notes": ["Our DFT code projects the states on free atoms' orbitals, made orthogonal by Löwdin's method, and our own script averages over energy, so counts and shares are approximate.", "A shell's centre is the mean energy of the middle 80% of its filled states, over all its element's atoms, and its marks are the means around their 10% and 90% points. Its count includes its share of the bonds, so a formally empty shell has one too.", "Energies are from the Fermi level, and states are counted down to −12 eV, or −17 for Ga 4s and Ga 4p. A shell may have gaps between its marks, so its centre is a mean and needn't be a level. Weight in a distant band can pull a mark far out, and the centre too.", "Densities of states are of both spins, and are converged to about 5%, except beside narrow peaks and in dips. Those at the Fermi level are averaged over about 0.1 eV, so beside a steep edge they take in its tail.", "The rest of the states lies in shells that aren't named, such as most elements' outer s, or in no orbital, as between the atoms. Most metals' empty p shells aren't projected on, so their neighbours' counts and shares take in part of that weight.", "The empty d shell of Ca is projected on for the shares, and not for the counts.", "The d shell of Ca is wide enough to take in part of the neighbours' states, so its weight at the Fermi level can be too high.", "These states are calculated without spin–orbit coupling, which would split Au 5d."], "values": {"filled_shells": {"Au 5d": {"electrons_per_atom": 9.7, "centre_eV": -4.78, "lower_mark_eV": -6.2, "upper_mark_eV": -3.4}, "Ga 4s": {"electrons_per_atom": 1.4, "centre_eV": -6.57, "lower_mark_eV": -9.3, "upper_mark_eV": -1.2}, "Ga 4p": {"electrons_per_atom": 2.4, "centre_eV": -3.68, "lower_mark_eV": -7.0, "upper_mark_eV": -0.5}}, "states_at_the_fermi_level_per_eV_per_atom": 0.3, "mean_states_per_eV_per_atom_in_ranges_from_the_fermi_level": {"−1.5 to 0 eV": 0.33, "−0.3 to 0 eV": 0.33, "0 to 0.3 eV": 0.29, "0 to 1.5 eV": 0.33}, "shares_at_the_fermi_level_percent": {"Ga 4p": 41, "Au 5d": 15, "Ga 4s": 9, "Ca 3d": 8, "the rest": 27}, "states_at_the_fermi_level_per_eV_per_atom_of_its_element": {"Ca 3d": 0.23, "Au 5d": 0.075, "Ga 4s": 0.092, "Ga 4p": 0.42}}, "structure": {"cell": {"a": 6.197, "b": 6.334, "c": 6.53, "alpha": 93.48, "beta": 109.19, "gamma": 119.64}, "sites": [["Ca", "1a", 0, 0, 0], ["Au", "1a", 0.0272, 0.5135, 0.9948], ["Au", "1a", 0.0491, 0.9659, 0.5038], ["Au", "1a", 0.318, 0.4739, 0.4124], ["Au", "1a", 0.4298, 0.963, 0.8939], ["Au", "1a", 0.6548, 0.4524, 0.1935], ["Au", "1a", 0.6795, 0.1063, 0.5802], ["Ga", "1a", 0.0397, 0.552, 0.5829], ["Ga", "1a", 0.5181, 0.3733, 0.7626], ["Ga", "1a", 0.5598, 0.8076, 0.2232]], "relaxed_in": "r²SCAN", "starting_structure": "a calculated one from the Alexandria database"}, "ground_state": {"method": "r²SCAN", "program": "our DFT code", "energy_above_hull_meV_per_atom": 83, "magnetic_order": "none"}, "notes_on_the_results": {"notes": ["Within 1.5 eV of the Fermi level the density of states, per eV and atom and averaged over about 0.1 eV, is highest (0.38) at +1.25 eV. Within 1.5 eV of the Fermi level it is lowest (0.28) at +0.15 eV."]}, "run_times": {"this_property": ["Our DFT code, r²SCAN single point with density of states, 2 runs (10 atoms, 294 k-points, 1,859-point k-mesh for the density of states): 1.9 to 4.3 min each on 16 vCPUs.", "Of these, the runs added for the analysis of the shells (methods run: r²SCAN) used 31 vCPU-minutes.", "Of these, the runs added for the analysis of the Fermi level (methods run: r²SCAN) used 69 vCPU-minutes.", "A calculation may also rest on runs that weren't added for it."]}}